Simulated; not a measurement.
{"material": "amorphous Hf₅₆Sc₄₄ oxynitride with 6% N", "family": "amorphous high-κ oxides", "design": {"base": "Hf", "second": "Sc", "second_percent": 44, "third": null, "third_percent": 0, "fourth": null, "fourth_percent": 0, "nitrogen": 6}, "nominal_atomic_percent": {"Hf": 20.53, "N": 3.8, "O": 59.54, "Sc": 16.13}, "method": "The learned potential PET-MAD-S 1.6 cooled 6 melts of about 100 atoms (starting temperature 4200 to 4500 K) at 91 to 300 K/ps, with its pressure corrected to DFT's, to 45% of their starting temperature, and then to 300 K in a few ps. r²SCAN+rVV10 then relaxed each glass's atoms and volume at 0 K. Springs kept the hot anions from pairing. So fast a quench leaves more disorder than a real glass has, and the composition may really crystallise or unmix. VASP then calculated the cells in r²SCAN+rVV10 at one k-point, without spin. A cell counts as relaxed if no force is over 0.15 eV/Å. A learned potential proposes how the ions follow a strain or a field, and directions in which it slides are pinned. That can leave one cell's modulus a fifth too high. The moduli are Voigt's averages, an upper bound. Neighbours are counted within 1.32 times the cation's usual distance to its three nearest anions, and their means are over the cations. The mean bond length averages each kind of bond's median. The formation energy is from the elements' crystals and molecules, whose runs had their own cutoff and k-meshes, with no correction. The electrons' responses are plain r²SCAN's. The spectrum is of independent electrons on a finer mesh, with the empty bands raised by HSE06's shift. Tauc's line is fitted where α is 30,000 to 200,000 per cm, and no gap is given where it ends well below the cells' lowest transitions. The index is at 633 nm, from ε∞ in a finite field, with that spectrum's dispersion.", "check_against_measurements": {"summary": "Against measurements on dense films and bulk glasses of oxides and oxynitrides, this method's mean error, and its root-mean-square error in a change, were: density 1% low and 5% (45 cases); Young's modulus 18% low and 21% (29 cases); index 1% high and 3% (34 cases); dielectric constant κ 3% low and 37% (76 cases); Tauc gap 13% low and 23% (31 cases, and 1 with no value). Over amorphous materials of all sorts, they were 1% high and 2% for 50 bond lengths, and 1% high and 13% for 53 coordination numbers. No formation energy or thermal conductivity was compared.", "properties": {"density": {"bar": "met", "least_change_taken_as_resolved": "12%"}, "Young's modulus": {"bar": "missed, with an error in a change of 21% (23% among films), against a bar of 11% and 64% for predicting no change", "least_change_taken_as_resolved": "26%"}, "refractive index": {"bar": "missed, with an error in a change of 4.1% among films, against a bar of 3.5% and 19% for predicting no change", "least_change_taken_as_resolved": "7%"}, "dielectric constant κ": {"bar": "missed, with an error in a change of 37% (45% among films), against a bar of 15% and 90% for predicting no change", "least_change_taken_as_resolved": "57%"}, "Tauc gap": {"bar": "missed, with an error in a change of 23%, against a bar of 9% and 39% for predicting no change", "least_change_taken_as_resolved": "26%"}, "mean bond length": {"bar": "missed, with an error in a change of 2.7% among films, against a bar of 2% and 22% for predicting no change", "least_change_taken_as_resolved": "4%"}, "mean coordination number": {"bar": "missed, with an error in a change of 13% (15% among films), against a bar of 10% and 69% for predicting no change", "least_change_taken_as_resolved": "17%"}}}, "density_g_per_cm3": {"mean": 7.297, "standard_error": 0.094, "cells": 6}, "youngs_modulus_gpa": {"mean": 155.349, "standard_error": 10.845, "cells": 6}, "refractive_index": {"mean": 2.135, "standard_error": 0.013, "cells": 4}, "static_dielectric_constant": {"mean": 20.081, "standard_error": 0.628, "cells": 4}, "tauc_gap_ev": {"mean": 4.526, "standard_error": 0.047, "cells": 4}, "mean_coordination": {"mean": 6.186, "standard_error": 0.059, "cells": 6}, "mean_bond_length_angstrom": {"mean": 2.116, "standard_error": 0.002, "cells": 6}, "formation_energy_ev_per_atom": {"mean": -3.63, "standard_error": 0.007, "cells": 6}, "reuss_lower_bound_on_youngs_modulus_gpa": 140.025, "neighbours": {"Hf": {"N": {"number": 0.524, "median_distance_angstrom": 2.127}, "O": {"number": 5.766, "median_distance_angstrom": 2.108}}, "N": {"Hf": {"number": 2.826, "median_distance_angstrom": 2.127}, "Sc": {"number": 1.217, "median_distance_angstrom": 2.153}}, "O": {"Hf": {"number": 1.992, "median_distance_angstrom": 2.108}, "Sc": {"number": 1.557, "median_distance_angstrom": 2.124}}, "Sc": {"N": {"number": 0.289, "median_distance_angstrom": 2.153}, "O": {"number": 5.763, "median_distance_angstrom": 2.124}}}, "spectrum": {"note": "Near and below the gap it includes the defect states that so fast a quench leaves.", "photon_energy_ev": [3.5, 4.0, 4.5, 5.0, 5.5, 6.0, 6.5, 7.0, 7.5], "epsilon_2": [0.0, 0.0, 0.038, 0.259, 0.782, 1.641, 2.966, 4.223, 5.13]}, "notes_on_the_results": {"remarks": ["1 of the 6 melts showed Bragg peaks at first, and ended amorphous only when cooled again, faster.", "HSE06's highest filled and lowest empty levels at Γ, which may be a defect's, lie 4.51, 4.06, 4.49, 4.57 eV apart in the cells. It puts the six levels on each side of the gap 1.05 eV further apart, on average, than r²SCAN does.", "Tauc's line is fitted to the cells' mean r²SCAN spectrum of independent electrons, raised by that much, where α is 30,000 to 200,000 cm⁻¹. α first reaches 10,000 cm⁻¹ at 4.65 eV and 100,000 cm⁻¹ at 5.60 eV.", "The cells' own indices are 2.151, 2.117, 2.161, 2.109, and those cells' mean density is 7.241 g/cm³."]}, "run_times": ["melt and quench on the learned potential PET-MAD-S 1.6 (with VASP's single points, to correct its pressure), 6 runs (98 to 101 atoms): 7,917 to 12,209 s each on 4 vCPUs (AMD EPYC).", "r²SCAN+rVV10 relaxation in VASP, 6 runs (98 to 101 atoms): 301 to 2,395 s each on 16 vCPUs (AMD EPYC, Intel Xeon).", "r²SCAN response to a field in VASP, 4 runs (98 to 101 atoms): 1,084 to 4,711 s each on 16 vCPUs (AMD EPYC, Intel Xeon).", "r²SCAN+rVV10 force constants in VASP, 4 runs (98 to 101 atoms): 775 to 926 s each on 16 vCPUs (AMD EPYC, Intel Xeon).", "r²SCAN+rVV10 elastic constants in VASP, 6 runs (98 to 101 atoms): 1,376 to 3,049 s each on 16 vCPUs (AMD EPYC, Intel Xeon).", "HSE06 levels in VASP, 4 runs (98 to 101 atoms): 189 to 453 s each on 16 vCPUs (AMD EPYC, Intel Xeon).", "r²SCAN optical spectrum in VASP, 4 runs (98 to 101 atoms): 625 to 1,850 s each on 16 vCPUs (AMD EPYC, Intel Xeon)."]}